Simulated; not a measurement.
{"formula": "KCe(SO4)2", "space_group": "P-1", "property": "band gap", "method": {"name": "HSE06, without phonons or spin–orbit coupling", "program": "dft", "known_error": "We have no test on such magnets, and in our tests on 44 magnetic insulators of 3d metals HSE06 missed the measured gap by 0.7 eV on average."}, "notes": ["The least direct gap is taken within one spin.", "Coordinates of k are in the reciprocal axes of the conventional cell.", "The remaining notes are on the crystal's structure and ground state.", "r²SCAN+U can choose the wrong magnetic order, or give one to a crystal that really has none."], "caution": "The crystal's structure or ground state is in some doubt; see the notes after the results.", "values": {"band_gap_eV": 4.81, "gap_type": "indirect, but nearly direct", "valence_top_at": "zone-boundary point k = (0.5, 0, 0)", "conduction_bottom_at": "zone-boundary point k = (0, 0.5, 0)", "least_direct_gap_eV": 4.82, "least_direct_gap_at": "zone-boundary point k = (0, 0.5, 0.5)", "sizes_of_the_largest_moments_within_atomic_spheres_μB": {"Ce": 0.95}}, "structure": {"cell": {"a": 5.462, "b": 7.002, "c": 8.429, "alpha": 86.26, "beta": 88.5, "gamma": 88.48}, "sites": [["K", "2i", 0.2533, 0.1524, 0.3166], ["Ce", "2i", 0.182, 0.3184, 0.8001], ["S", "2i", 0.2598, 0.6735, 0.432], ["S", "2i", 0.2765, 0.8052, 0.9544], ["O", "2i", 0.0396, 0.8045, 0.4251], ["O", "2i", 0.1118, 0.6468, 0.9194], ["O", "2i", 0.1715, 0.8866, 0.0992], ["O", "2i", 0.2276, 0.5377, 0.3066], ["O", "2i", 0.2737, 0.5773, 0.5916], ["O", "2i", 0.2865, 0.9503, 0.8205], ["O", "2i", 0.4732, 0.2751, 0.0169], ["O", "2i", 0.4832, 0.7853, 0.3967]], "relaxed_in": "r²SCAN+U (U = 1 eV on Ce)", "starting_structure": "a calculated one from the Materials Project"}, "ground_state": {"method": "r²SCAN+U", "program": "dft", "energy_above_hull_meV_per_atom": 0, "band_gap_eV": 2.03, "magnetic_order": "ferromagnetic", "kind_of_order_is_decided_in_this_method": false}, "notes_on_the_results": {"notes": ["Both edges belong to the majority spin.", "The remaining notes are on the crystal's structure and ground state.", "The magnetic order is undecided, since the lowest states are too close to rank with confidence."]}, "run_times": {"this_property": ["HSE06 single point with band energies (24 atoms, 24 k-points, bands at 6 k-points, spin-polarised): 32 min on 16 vCPUs (AMD EPYC)."]}}